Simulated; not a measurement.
{"formula": "ThOs4As12", "space_group": "Im-3", "property": "large polarons", "method": {"name": "r²SCAN, by Fröhlich's model and Feynman's solution of it, from the band masses, the Born charges and the vibrations at Γ", "program": "dft", "known_error": "In our tests on six simple semiconductors and halides, the electrons' coupling lay within 20% of the value that follows from measurements in five (listed by Devreese, arXiv:cond-mat/0004497) and was half of it in CuCl (whose measured phonon we took from memory), and holes, edges of d or f bands and compounds of Pb, Bi or Po weren't tested."}, "notes": ["Spin–orbit coupling is left out. Where an edge is made of the levels of Th or Os or As, other than s levels, it can change that carrier's mass severalfold, and the other values change with the mass.", "Masses are in electron masses, at the polar phonons' energy from each band edge, and α is the Fröhlich coupling. The model leaves out short-range forces, which can trap a carrier whatever its α."], "caution": "Some of these results are doubtful; see the notes after them.", "structure": {"cell": {"a": 8.56}, "sites": [["Th", "2a", 0, 0, 0], ["Os", "8c", 0.25, 0.25, 0.25], ["As", "24g", 0, 0.1487, 0.347]], "relaxed_in": "r²SCAN", "starting_structure": "a calculated one from the Materials Project"}, "values": {"electron_frohlich_coupling": null, "electron_polaron_binding_meV": null, "electron_polaron_mass_m_e": null, "hole_frohlich_coupling": null, "hole_polaron_binding_meV": null, "hole_polaron_mass_m_e": null, "mean_longitudinal_polar_phonon_meV": null}, "ground_state": {"method": "r²SCAN", "program": "dft", "energy_above_hull_meV_per_atom": 0, "magnetic_order": "none"}, "notes_on_the_results": {"notes": ["A polar vibration is so soft that the coupling depends on small errors in the forces. The lowest polar one lies at 41 cm⁻¹, and its kinetic energy is 80% Th and 10% Os. Adding (2.5 meV)² to the square of each vibration's energy changes the coupling by more than our limit of 8%.", "ε∞ is 21.77 and ε₀ is 61.7, and 1/ε∞ − 1/ε₀, as a mean over directions, is 0.0297. The longitudinal polar modes that screen most lie between 7 and 33 meV. One mean stands for them only roughly. Of all this, only ε∞ counts as a value.", "Electrons, at N: the conductivity mass is 0.94, and α uses ⟨√m⟩² = 1.1. Summed over the polar modes, α is 1.03, and with a mean phonon of 14 meV the length √(ħ/2mω) is 15.8 Å. The polaron is bound by 14.5 meV, and its mass is 1.2. With the band's anisotropy, the coupling is taken to add to the polaron's mass as α = 1.24 would in a round band. By direction and band, the masses run from about 0.57 to 4.1 or more, so one mass stands for them only roughly. None of these numbers for the electrons counts as a value, since they rest on that soft vibration.", "Holes, at Γ: the conductivity mass is 0.33, and α uses ⟨√m⟩² = 0.33. Summed over the polar modes, α is 0.57, and with a mean phonon of 14 meV the length √(ħ/2mω) is 29.0 Å. The polaron is bound by 7.9 meV, and its mass is 0.36. None of these numbers for the holes counts as a value, since they rest on that soft vibration.", "With so narrow a calculated gap, ε∞ and a light band's mass can be far off, and the polarons' values with them.", "The remaining notes are on the crystal's structure and ground state.", "At its size, the gap in r²SCAN is typically 20 to 40% too narrow, by our tests, and can be under half the real one."]}, "run_times": {"this_property": ["r²SCAN DFPT Γ-point phonons, permittivity and Born charges with their ground state (17 atoms, 5×5×5 k-mesh, further k-points of its own for the field's response): 1.7 min on 16 vCPUs (AMD EPYC).", "r²SCAN single point with band energies, 2 runs (17 atoms, 5×5×5 k-mesh): 11 s (bands at 105 k-points) and 13 s (bands at 56 k-points) on 16 vCPUs (AMD EPYC).", "Together these used 33 vCPU-minutes."]}}